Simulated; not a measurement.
{"formula": "Y5Rh2O12", "space_group": "C2/m", "property": "band gap", "method": {"name": "HSE06, without phonons or spin–orbit coupling", "program": "dft", "known_error": "In our one test on a magnet of a 4d or 5d metal HSE06's gap was about 2 eV wider than the measured one, and in 44 magnetic insulators of 3d metals it missed by 0.7 eV on average."}, "notes": ["The least direct gap is taken within one spin.", "HSE06's band edges were sought on its k-mesh, at points where the ground state's bands lie at or near their edges, and where its own levels pointed to a narrower gap. So a place that symmetry doesn't fix is usually taken from those bands, and is only rough.", "An atomic sphere holds only a third to three quarters of a 4d or 5d ion's spin.", "Coordinates of k are in the reciprocal axes of the conventional cell.", "The remaining notes are on the crystal's structure and ground state.", "Without a U, r²SCAN can turn an insulating oxide or halide with moments into a metal.", "r²SCAN can give a metal moments that are too large, or that the real one lacks, and can choose the wrong order."], "caution": "Some of these results are doubtful; see the notes after them.", "values": {"band_gap_eV": 0.79, "gap_type": "indirect", "valence_top_at": "near k = (0.03, 0.27, 0.07)", "conduction_bottom_at": "zone-boundary point k = (0.5, 0.5, 0)", "least_direct_gap_eV": 0.84, "least_direct_gap_at": "near k = (0, 0.4, 0)", "sizes_of_the_largest_moments_within_atomic_spheres_μB": {"Rh": 0.74, "O": 0.29}}, "structure": {"cell": {"a": 12.276, "b": 5.868, "c": 7.223, "beta": 107.23}, "sites": [["Y", "2a", 0, 0, 0], ["Y", "4i", 0.3027, 0, 0.1399], ["Y", "4i", 0.309, 0, 0.6703], ["Rh", "4h", 0, 0.2463, 0.5], ["O", "4i", 0.0002, 0, 0.681], ["O", "4i", 0.4997, 0, 0.312], ["O", "8j", 0.1524, 0.2492, 0.0741], ["O", "8j", 0.1648, 0.2638, 0.5832]], "relaxed_in": "r²SCAN", "starting_structure": "a calculated one from the Alexandria database"}, "ground_state": {"method": "r²SCAN", "program": "dft", "energy_above_hull_meV_per_atom": 0, "band_gap_eV": 0.0, "magnetic_order": "ferromagnetic", "kind_of_order_is_decided_in_this_method": false}, "notes_on_the_results": {"notes": ["Both edges belong to the minority spin.", "HSE06's state is the lower of two that were found with the d or f orbitals filled differently, by 1 meV per atom.", "HSE06 can hold up moments and open a false gap in a compound of a 4d or 5d metal that is really a metal, as many ruthenates and molybdates are.", "The structure was relaxed as a metal's, since r²SCAN leaves it no gap.", "The remaining notes are on the crystal's structure and ground state.", "The magnetic order is undecided, since the lowest states are too close to rank with confidence.", "The ground state leaves out spin–orbit coupling, which is strong on Rh, and can change or remove the moments, and with them the order and any gap."]}, "run_times": {"this_property": ["HSE06 single point with band energies, 3 runs (19 atoms, 60 k-points, spin-polarised): from 77 s (bands at 12 k-points) to 2.3 min (bands at 14 k-points) on 16 vCPUs (AMD EPYC), summing to 5.9 min.", "PBEsol+U single point, 4 runs (19 atoms, 15 k-points, spin-polarised): 9 to 15 s each on 4 vCPUs (AMD EPYC), summing to 44 s.", "PBEsol+U search for the lowest filling of the orbitals (19 atoms, 15 k-points, spin-polarised, light settings): 2.3 min on 4 vCPUs (AMD EPYC).", "Together these used 1.8 vCPU-hours."]}}